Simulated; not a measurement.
{"formula": "Pd12CuAu6", "space_group": "R-3", "property": "plasma frequency and Fermi velocity", "method": {"name": "r²SCAN", "program": "The DFT code and BoltzTraP2 26.3.1", "known_error": "In our tests on 28 metals, its plasma frequencies missed the measured ones by 13% in the median and were mostly too high, most of all in the magnets Fe and FeSn, at 1.7 and 2.6 times the measured."}, "notes": ["BoltzTraP2 interpolated the bands from 8143 irreducible k-points. The sums over the Fermi surface are at 300 K, without spin–orbit coupling. The plasma frequency is Drude's, unscreened. All electrons are taken to have one mean free path λ, which isn't calculated. Correlations that make electrons heavier are left out.", "These are the figures of the magnetic order that is given, and can change much with that order."], "caution": "Some of these results are doubtful; see the notes after them.", "structure": {"cell": {"a": 12.242, "c": 6.843}, "sites": [["Pd", "18f", 0.0173, 0.1371, 0.6717], ["Pd", "18f", 0.0754, 0.5626, 0.6644], ["Cu", "3a", 0, 0, 0], ["Au", "18f", 0.034, 0.2796, 0.3373]], "relaxed_in": "r²SCAN", "starting_structure": "a calculated one from the Alexandria database"}, "values": {"plasma_frequency_eV": 3.97, "rms_fermi_velocity_1e5_m_per_s": 3.69, "resistivity_times_mean_free_path_1e-16_ohm_m2": 15.4, "lowest_plasma_frequency_eV": 3.46, "highest_plasma_frequency_eV": 4.83, "resistivity_times_mean_free_path_along_best_axis_1e-16_ohm_m2": 10.9, "resistivity_times_mean_free_path_along_worst_axis_1e-16_ohm_m2": 19.3, "spin_polarisation_of_current_percent": 28}, "ground_state": {"method": "r²SCAN", "program": "dft", "energy_above_hull_meV_per_atom": 15, "magnetic_order": "ferromagnetic", "kind_of_order_is_decided_in_this_method": false}, "notes_on_the_results": {"notes": ["The plasma frequency is 3.46 eV in the ab plane and 4.83 along c, with a root mean square of 3.97.", "The resistivity times λ is 19.3 × 10⁻¹⁶ Ω m² in the ab plane and 10.9 along c, with a harmonic mean of 15.4.", "The mean plasma frequency is 3.17 eV for the majority spin and 2.39 eV for the minority spin, which add in squares. In these sums the two spins have 0.17 and 0.52 states per eV and atom, with root-mean-square velocities of 5.94 and 2.55 × 10⁵ m/s. With one relaxation time, the current's spin polarisation is 28%, in favour of the majority spin.", "These figures aren't quite converged: between the two densest k-meshes that were used, the lowest, the middle and the highest plasma frequency differ by 0.14, 0.14 and 0.19 eV, and their root mean square by 4%.", "The remaining notes are on the crystal's structure and ground state.", "The magnetic order is undecided, since the lowest states are too close to rank with confidence. DFT often gives a metal weak moments that the real one lacks, so this one's may not be real."]}, "run_times": {"this_property": ["r²SCAN single point with band energies, 62 runs (19 atoms, 320 k-points, spin-polarised): from 53 s (bands at 50 k-points) to 4.6 min (bands at 254 k-points) on 16 vCPUs (Intel Xeon), summing to 2.9 h.", "BoltzTraP2, band interpolation and Boltzmann transport, 5 runs (19 atoms): from 12 s (28 bands, 50 irreducible k-points) to 86 s (30 bands, 2,754 irreducible k-points) on 4 vCPUs, summing to 3.2 min.", "BoltzTraP2, band interpolation and Boltzmann transport (19 atoms, 30 bands, 8,143 irreducible k-points): 4.2 min on 32 vCPUs (AMD EPYC).", "Together these used 48 vCPU-hours."]}}